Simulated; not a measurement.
{"formula": "Rb3K5Br8", "space_group": "R-3m", "property": "electric field gradients and quadrupole couplings", "method": {"name": "r²SCAN+rVV10", "program": "dft", "known_error": "In our tests on 74 crystals, 83 quadrupole couplings of various elements lay typically 10% from the measured ones, and within 25% four times in five, though small ones can be far off."}, "notes": ["The gradients are for atoms at rest. Vzz is the tensor's principal value of largest size. A coupling is the size of eQVzz/h, for the isotope's tabulated quadrupole moment Q (Stone, IAEA, INDC(NDS)-0833, 2021). A site's number counts its element's sites in the structure's order.", "The remaining notes are on the crystal's structure and ground state.", "The gap of a halide in r²SCAN+rVV10 is typically 25 to 35% too narrow, by our tests."], "caution": "Some of these results are doubtful; see the notes after them.", "structure": {"cell": {"a": 9.409, "c": 23.094}, "sites": [["Rb", "9d", 0.5, 0, 0.5], ["K", "3a", 0, 0, 0], ["K", "3b", 0, 0, 0.5], ["K", "9e", 0.5, 0, 0], ["Br", "6c", 0, 0, 0.2544], ["Br", "18h", 0.1638, 0.8362, 0.5862]], "relaxed_in": "r²SCAN+rVV10", "starting_structure": "a calculated one from the Alexandria database"}, "values": {"sites": {"Rb": {"Vzz_1e21_V_per_m2": -0.63, "asymmetry": 0.98, "isotope": "87Rb", "quadrupole_coupling_size_MHz": 2.05, "highest_NQR_line_MHz": 1.18}, "K1": {"Vzz_1e21_V_per_m2": 0.3, "asymmetry": 0.0, "isotope": "39K", "quadrupole_coupling_size_MHz": 0.431, "highest_NQR_line_MHz": 0.216}, "K2": {"Vzz_1e21_V_per_m2": -0.32, "asymmetry": 0.0, "isotope": "39K", "quadrupole_coupling_size_MHz": 0.469, "highest_NQR_line_MHz": 0.234}, "K3": {"Vzz_1e21_V_per_m2": -0.23, "asymmetry": 0.9, "isotope": "39K", "quadrupole_coupling_size_MHz": 0.336, "highest_NQR_line_MHz": 0.189}, "Br1": {"Vzz_1e21_V_per_m2": -0.1, "asymmetry": 0.0, "Vzz_axis": "along c", "isotope": "79Br", "quadrupole_coupling_size_MHz": 0.747, "highest_NQR_line_MHz": 0.373}, "Br2": {"Vzz_1e21_V_per_m2": 1.32, "asymmetry": 0.08, "Vzz_axis": "towards a neighbouring K", "isotope": "79Br", "quadrupole_coupling_size_MHz": 9.86, "highest_NQR_line_MHz": 4.93}}}, "ground_state": {"method": "r²SCAN+rVV10", "program": "dft", "energy_above_hull_meV_per_atom": 4, "magnetic_order": "none"}, "notes_on_the_results": {"notes": ["By Löwdin's projections, Br1's p orbital along the axis of Vzz holds 1.93 electrons, and the two across it 1.93 each on average; Br2's p orbital along the axis of Vzz holds 1.93 electrons, and the two across it 1.93 each on average. These counts move charge from anions to cations, so they compare only between sites with like neighbours, and to about 0.03 electron. In our tests an imbalance of under 0.2 electron followed the gradient poorly.", "Where the asymmetry is near 1, Vzz's sign and axis say little."]}, "run_times": {"this_property": ["r²SCAN+rVV10 single point with electric field gradients (16 atoms, 4×4×4 k-mesh): 40 s on 4 vCPUs (Intel Xeon).", "r²SCAN+rVV10 single point (16 atoms, 4×4×4 k-mesh): 49 s on 4 vCPUs (Intel Xeon).", "Together these used 5.9 vCPU-minutes."]}}